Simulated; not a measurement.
{"title": "Ir dissolved in Ta₂N", "series": ["Guests in Ta₂N, between the sites", "Guests in Ta₂N, on the N site", "Guests in Ta₂N, on the Ta site", "Ir in conducting nitrides, between the sites", "Ir in conducting nitrides, on a metal's site", "Ir in conducting nitrides, on a non-metal's site"], "method": "Plane-wave PAW DFT in our DFT code, in a neutral periodic cell of the ideal crystal, of fixed size, at 0 K, with no zero-point energy or spin–orbit coupling. The learned potential PET-OMat-S 1.0 proposed starting structures, and gives none of the values. r²SCAN relaxed them with quicker settings: a 2×2×2 k-mesh, a smearing of 0.2 eV, coarser grids, larger cores for a host's late metals, and plane waves that fade out around 390 eV. r²SCAN's energies are single points at those structures, on a 6×6×6 mesh (interpolated from a coarser one) with that cutoff at 570 eV and a search for lower electronic and magnetic states, and are extrapolated from a smearing of 0.1 eV to none. PBEsol, RPBE and optB86b-vdW gave single points on the coarse mesh, with spin only where r²SCAN has moments and with those structures stretched to each one's own lattice, and take r²SCAN's correction for the mesh. Tantalum has 13 valence electrons.", "definitions": "A solution energy is that of putting one guest atom in the crystal, and is positive where that costs energy. The guest comes from face-centred cubic Ir. A removed host atom goes to a reservoir at either of two limits. Each is where the host meets that pure element (body-centred cubic Ta; N₂ gas) or, if that comes first, where the other element's vacancies cost nothing. Each method has its own limits, which are named as in r²SCAN. These are outer bounds, which ignore antisites, the host's other compounds and any that the guest would form. A relaxation volume is by how much the defect would swell the crystal at a fixed shape (which the bulk modulus also assumes), from the cell's pressure. The strain energy is roughly what that swelling would take off the solution energy, and hasn't been taken off. A route's highest saddle includes the making of any vacancy, and so is its activation energy in equilibrium, along its easiest direction. Routes and sites that aren't listed aren't compared, and may be lower.", "known_errors": "These solution energies haven't been checked against measurements. Interstitials' barriers in compounds haven't been checked against measurements. In compounds, activation energies were on average 51% off the measured ones, and 9 of 10 were too high. That misses our mark for the values. In tests, a final mesh 1.6 times as dense moved 9 solution energies by 0.03 eV on average (0.9% of their size, and 0.06 eV at most). Cells of twice the size moved 15 solution energies by 0.05 eV on average (1.4% of their size, and 0.19 eV at most). VASP in our DFT code's place moved 9 solution energies by 0.01 eV on average (0.3% of their size, and 0.03 eV at most).", "doubts": ["Some of these results are doubtful; see the notes after them."], "host": {"name": "Ta₂N", "structure": "ε-Fe₂N type, a hexagonal metal with half its octahedral holes filled", "space_group": "P-31m (162)", "r²SCAN lattice constants, Å": [5.29, 5.29, 4.931], "r²SCAN bulk modulus, GPa": 298, "supercell": "108 sites, at least 11.67 Å from their images", "formation energy, eV per atom": {"r²SCAN": -1.03, "PBEsol": -1.06, "RPBE": -0.78, "optB86b-vdW": -1.03}, "r²SCAN mean Bader charges, e": {"Ta": 0.93, "N": -1.85}, "r²SCAN chemical potentials, in eV from the pure elements'": {"Ta-rich": {"Ta": 0.0, "N": -3.09}, "N-rich": {"Ta": -1.54, "N": 0.0}}}, "sites": {"on the Ta site": {"solution energy, eV": {"against pure Ta": {"r²SCAN": 2.67, "PBEsol": 2.77, "RPBE": 2.46, "optB86b-vdW": 2.62}, "Ta-rich": {"r²SCAN": 2.67, "PBEsol": 2.77, "RPBE": 2.46, "optB86b-vdW": 2.62}, "N-rich": {"r²SCAN": 1.13, "PBEsol": 1.19, "RPBE": 1.28, "optB86b-vdW": 1.08}}, "agreement": "r²SCAN, PBEsol, RPBE and optB86b-vdW put its value against pure Ta from 2.46 to 2.77 eV, a spread of 12% of r²SCAN's value.", "in r²SCAN": {"guest's nearest atoms' distances, Å": {"N": [2.2, 2.57, 2.57], "Ta": [2.58, 2.7, 2.71, 2.84, 2.84]}, "guest's Bader charge, e": -1.03, "guest's Bader volume, Å³": 19.6, "guest's moment, μB": 0.0, "relaxation volume, Å³": 1.3, "those distances in the perfect crystal, Å": {"N": [2.14, 2.16, 2.16]}, "guest's distance from the site, Å": 0.56, "largest move of a host atom, Å": 0.16, "strain energy of the fixed cell, eV": 0.0, "atoms around the guest (x y z from it, Å)": "N 2.07 0.00 0.75; N -0.68 1.62 -1.88; N -0.68 -1.63 -1.88; Ta -1.62 0.00 2.01; Ta 1.13 1.51 1.94; Ta 1.13 -1.52 1.94; Ta -2.35 1.50 -0.54; Ta -2.35 -1.51 -0.54; Ta 0.20 2.99 -0.52; Ta 0.20 -2.99 -0.52; Ta 2.85 1.50 -0.50; Ta 2.85 -1.50 -0.50; Ta -1.52 0.00 -2.96; N -3.28 0.00 0.71"}}, "on the N site": {"solution energy, eV": {"against pure N": {"r²SCAN": 7.21, "PBEsol": 7.5, "RPBE": 6.29, "optB86b-vdW": 7.24}, "Ta-rich": {"r²SCAN": 4.13, "PBEsol": 4.33, "RPBE": 3.94, "optB86b-vdW": 4.14}, "N-rich": {"r²SCAN": 7.21, "PBEsol": 7.5, "RPBE": 6.29, "optB86b-vdW": 7.24}}, "agreement": "r²SCAN, PBEsol, RPBE and optB86b-vdW put its value against pure N from 6.29 to 7.50 eV, a spread of 17% of r²SCAN's value.", "in r²SCAN": {"guest's nearest atoms' distances, Å": {"Ta": [2.34, 2.34, 2.34, 2.89, 2.89, 2.89]}, "guest's Bader charge, e": -1.98, "guest's Bader volume, Å³": 21.1, "guest's moment, μB": 0.0, "relaxation volume, Å³": 17.5, "those distances in the perfect crystal, Å": {"Ta": [2.14, 2.14, 2.14, 2.14, 2.14, 2.14]}, "guest's distance from the site, Å": 1.13, "largest move of a host atom, Å": 0.59, "strain energy of the fixed cell, eV": 0.2, "atoms around the guest (x y z from it, Å)": "Ta 1.17 -2.02 0.02; Ta -2.34 0.00 0.02; Ta 1.17 2.02 0.01; Ta -0.87 -1.51 2.30; Ta 1.75 0.00 2.30; Ta -0.87 1.52 2.30; Ta -0.89 -1.53 -2.54; Ta -0.88 1.54 -2.54; Ta 1.77 0.00 -2.54; N 0.00 -3.14 -1.34; N -2.72 -1.57 -1.35; N -2.72 1.57 -1.35; N 0.00 3.14 -1.35; N 2.72 -1.57 -1.35; N 2.72 1.57 -1.35", "each Wyckoff site's energy over the lowest, with the quicker settings, eV": [["1a", 0.0], ["2d", 0.15]]}}, "added, as an interstitial": {"solution energy, eV": {"r²SCAN": 6.46, "PBEsol": 6.68, "RPBE": 6.28, "optB86b-vdW": 6.32}, "agreement": "r²SCAN, PBEsol, RPBE and optB86b-vdW put it from 6.28 to 6.68 eV, a spread of 6% of r²SCAN's value.", "in r²SCAN": {"form": "The guest lies off the sites, 2.16 Å from the nearest.", "guest's nearest atoms' distances, Å": {"Ta": [2.42, 2.42, 2.42, 2.42, 2.42, 2.42], "N": [2.64, 2.64, 3.06, 3.06, 3.06, 3.06, 3.07, 3.07]}, "guest's Bader charge, e": -1.42, "guest's Bader volume, Å³": 17.3, "guest's moment, μB": 0.0, "relaxation volume, Å³": 18.9, "atoms around the guest (x y z from it, Å)": "Ta 0.97 1.68 1.45; Ta -1.94 0.00 1.45; Ta 0.97 -1.68 1.45; Ta 1.94 0.00 -1.45; Ta -0.97 1.68 -1.45; Ta -0.97 -1.68 -1.45; N 0.00 0.00 2.64; N 0.00 0.00 -2.64; N 0.00 3.06 0.00; N -2.65 1.53 0.00; N 2.65 1.53 0.00; N -2.65 -1.53 0.00; N 2.65 -1.53 0.00; N 0.00 -3.07 0.00", "strain energy of the fixed cell, eV": 0.23}}}, "compared": {"Ta-rich": {"lowest of these sites": {"r²SCAN": "Ta site", "PBEsol": "Ta site", "RPBE": "Ta site", "optB86b-vdW": "Ta site"}, "each route's highest saddle over the guest on its lowest site, eV": {"as an interstitial": {"r²SCAN": 4.99, "PBEsol": 4.93, "RPBE": 4.91, "optB86b-vdW": 4.76}, "by Ta vacancies": {"r²SCAN": 5.36, "PBEsol": 5.55, "RPBE": 4.9, "optB86b-vdW": 5.39}}, "lowest of these routes": {"r²SCAN": "as an interstitial", "PBEsol": "as an interstitial", "RPBE": "by Ta vacancies", "optB86b-vdW": "as an interstitial"}}, "N-rich": {"lowest of these sites": {"r²SCAN": "Ta site", "PBEsol": "Ta site", "RPBE": "Ta site", "optB86b-vdW": "Ta site"}, "each route's highest saddle over the guest on its lowest site, eV": {"as an interstitial": {"r²SCAN": 6.53, "PBEsol": 6.52, "RPBE": 6.09, "optB86b-vdW": 6.31}, "by Ta vacancies": {"r²SCAN": 3.82, "PBEsol": 3.96, "RPBE": 3.72, "optB86b-vdW": 3.84}}, "lowest of these routes": {"r²SCAN": "by Ta vacancies", "PBEsol": "by Ta vacancies", "RPBE": "by Ta vacancies", "optB86b-vdW": "by Ta vacancies"}}}, "notes_on_the_results": {"doubts": ["With the quicker settings r²SCAN also found a structure 1.06 eV under the lowest interstitial, in which the defect has come apart or disordered the host. It isn't counted.", "The route as an interstitial has doubts, which its own record lists."]}, "run_times": ["r²SCAN relaxation of the perfect supercell, in our DFT code (108 atoms): 62 s on 16 vCPUs (AMD EPYC).", "r²SCAN single points at the full cutoff, on the fine mesh with a search for lower electronic states, and on the coarse mesh, in our DFT code (108 atoms): 744 s on 32 vCPUs (Intel Xeon).", "single points in PBEsol, RPBE, optB86b-vdW, in our DFT code (108 atoms): 561 s on 8 vCPUs (Intel Xeon).", "relaxations of a reference crystal or molecule in each functional, in our DFT code, 8 runs (1 to 9 atoms): 7 to 70 s each on 8 vCPUs (AMD EPYC).", "a search for single sites' forms with the learned potential PET-OMat-S 1.0, which only proposes structures, 2 runs (108 atoms): 90 to 212 s each on 4 vCPUs (AMD EPYC).", "r²SCAN relaxations of one site, in our DFT code, 2 runs (108 atoms): 294 to 827 s each on 8 vCPUs (AMD EPYC 9755, Intel Xeon 6975P-C).", "r²SCAN single points at the full cutoff, on the fine mesh with a search for lower electronic states, and on the coarse mesh, in our DFT code, 5 runs (108 to 109 atoms): 37 to 52 s each on one H100.", "single points in PBEsol, RPBE, optB86b-vdW, in our DFT code, 3 runs (108 to 109 atoms): 11 to 21 s each on one H100.", "a search for forms and paths with the learned potential PET-OMat-S 1.0, which only proposes structures (109 atoms): 1,670 s on 8 vCPUs (AMD EPYC).", "a stretch of the search for the lowest path, which is many r²SCAN relaxations and elastic bands, in our DFT code (109 atoms): 540 s on one H100."]}